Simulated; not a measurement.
{"material": "amorphous Al₅₅Ge₄₀Si₅ oxide", "nominal_atomic_percent": {"Al": 20.18, "Ge": 14.68, "O": 63.3, "Si": 1.83}, "how_its_cells_were_made": "The learned potential PET-MAD-S 1.6 cooled 6 melts of about 99 atoms (starting temperature 3300 to 3700 K) at 72 to 81 K/ps, with its pressure corrected to DFT's, to 45% of their starting temperature, and then to 300 K in a few ps. VASP, in r²SCAN+rVV10 without spin, then relaxed each glass's atoms and volume at 0 K. Springs kept the hot anions from pairing. So fast a quench leaves more disorder than a real glass has, and the composition may really crystallise or unmix.", "cell": "Number 4 of 6. One cell's values scatter about the glass's.", "atoms_in_the_cell": {"Al": 20, "Ge": 14, "O": 62, "Si": 2}, "structure": {"method": "A learned potential's quench, last relaxed in r²SCAN+rVV10 by our DFT code.", "cubic_cell_side_angstrom": 10.382, "positions_angstrom": {"Al": [[8.24, 1.97, 7.87], [1.58, 10.09, 1.48], [0.25, 0.35, 9.27], [6.61, 8.53, 4.21], [0.21, 8.93, 4.16], [3.25, 5.14, 9.28], [7.85, 3.24, 4.74], [0.39, 2.01, 3.31], [8.76, 4.81, 10.05], [1.82, 7.54, 8.82], [4.18, 6.1, 4.14], [0.81, 4.15, 8.96], [6.94, 7.56, 1.55], [8.99, 4.71, 6.81], [7.48, 6.84, 8.75], [6.34, 6.66, 6.23], [0.99, 9.26, 6.94], [9.83, 8.13, 10.16], [2.15, 7.48, 1.68], [3.15, 3.17, 2.58]], "Ge": [[8.94, 6.25, 3.81], [5.07, 3.39, 4.49], [3.95, 10.37, 7.96], [6.11, 4.34, 1.82], [1.17, 6.26, 5.7], [2.63, 0.49, 4.52], [5.01, 7.9, 9.23], [6.32, 0.61, 5.8], [8.55, 2.33, 1.82], [3.02, 2.01, 10.17], [8.92, 10.01, 1.78], [1.51, 1.92, 6.64], [0.73, 4.79, 1.77], [5.91, 3.88, 9.11]], "O": [[1.66, 5.69, 8.73], [4.35, 4.53, 2.91], [6.7, 10.28, 4.3], [7.11, 5.12, 9.41], [8.13, 8.51, 8.33], [0.13, 4.95, 6.02], [10.27, 9.89, 0.6], [3.2, 9.18, 1.35], [3.05, 1.08, 6.22], [1.75, 0.81, 2.93], [5.12, 10.13, 6.67], [6.24, 2.37, 5.49], [6.69, 2.49, 8.5], [7.77, 0.39, 6.88], [4.54, 4.53, 8.31], [1.4, 3.51, 2.81], [7.3, 8.28, 5.89], [8.42, 8.48, 1.05], [6.62, 5.93, 2.09], [1.54, 3.25, 7.65], [4.87, 9.6, 9.29], [3.64, 2.02, 1.39], [9.29, 1.41, 9.11], [8.54, 3.01, 6.39], [8.13, 5.03, 4.76], [9.0, 6.58, 9.82], [9.5, 10.11, 3.41], [5.44, 7.25, 4.78], [10.35, 7.13, 4.53], [1.76, 0.75, 10.28], [9.73, 9.16, 6.1], [0.98, 1.87, 4.99], [0.02, 4.29, 0.27], [5.81, 8.68, 2.44], [2.6, 5.87, 4.88], [7.67, 0.84, 1.54], [9.0, 2.59, 3.58], [2.42, 3.67, 10.0], [9.45, 4.23, 8.48], [10.19, 1.86, 1.6], [0.29, 8.94, 8.72], [5.74, 7.14, 7.83], [5.21, 3.86, 0.4], [7.85, 3.73, 1.03], [6.49, 3.31, 3.28], [3.63, 7.35, 2.87], [0.8, 0.6, 7.52], [7.78, 5.97, 7.09], [3.98, 9.92, 3.85], [1.31, 7.44, 6.96], [5.15, 4.92, 5.32], [9.65, 5.53, 2.4], [6.35, 7.47, 10.25], [7.93, 7.61, 3.37], [3.69, 2.37, 4.09], [3.85, 1.6, 8.69], [2.68, 9.15, 7.9], [1.58, 9.53, 5.16], [1.09, 8.6, 2.59], [1.18, 7.66, 0.16], [2.15, 5.72, 1.63], [3.55, 6.96, 9.57]], "Si": [[4.19, 8.88, 2.63], [8.31, 9.12, 6.87]]}}, "density": {"method": "The volume that VASP's r²SCAN+rVV10 gave after the learned potential's quench.", "known_error": "It was 4% from the measured density (root mean square) in 45 oxide glasses and dense films.", "g_per_cm3": 3.86}, "thermal_conductivity": {"method": "Calculated by the harmonic theory of Allen and Feldman, in r²SCAN+rVV10 without spin, by our plane-wave PAW DFT code. That relaxed the cell's atoms again at its volume, to 0.003 eV/Å, and found its force constants by perturbation theory, at 500 eV and Γ. They were interpolated to 4×4×4 wavevectors, with the long-ranged forces of the Born charges. A mode's diffusivity sums its couplings to the others by the heat flux, and we gave that sum's delta function a Gaussian's standard deviation of 1.4 meV, which is four spacings of the lower half of the modes. The modes have Bose–Einstein statistics, and the structure is frozen at every temperature. Anharmonicity, the long free paths of sound waves, any electrons' heat and a film's interfaces are left out.", "known_error": "It usually reads low, and it failed its check on films. For about 55 bulk oxide glasses at room temperature, it gave a median 0.8 of the measured value, and 0.65 to 1.1 for eight in ten. About a quarter of those were measured as diffusivities, which we multiplied by our own heat capacities. For 19 oxide and nitride films the median was 0.8 too, but that range was 0.5 to 1.6, and it predicted the changes between one laboratory's films no better than assuming none. In–Zn and In–Ga–Zn oxides read 0.45 to 0.75, and no oxide of Hf or Zr could be checked. Other temperatures are nearly unchecked, and the cold values can be much lower still, as Si₃N₄'s was at 100 K.", "at_300_k_w_per_m_k": 1.05, "along_x_y_and_z_at_300_k_w_per_m_k": [1.05, 1.04, 1.07], "by_temperature_w_per_m_k": {"100 K": 0.481, "150 K": 0.698, "200 K": 0.857, "250 K": 0.971, "300 K": 1.05, "400 K": 1.16, "500 K": 1.23, "600 K": 1.26}}, "dielectric_response": {"method": "Perturbation theory in r²SCAN+rVV10 by our DFT code, on a shifted 2×2×2 mesh, with the ions' part from the harmonic modes at Γ. One soft mode can dominate that part in a cell.", "known_error": "These weren't themselves checked against measurements. In 356 oxide cells both constants were a median 2% above those of a method in VASP, whose static constant erred by about 25% against measured oxides. That one was 1.6 to 1.8 times too high for five of nine films with much La or Zr, and only 0.4 to 0.6 of the four highest measured constants, those of Nb₂O₅, SrTa₂O₆, LaLuO₃ and a bismuth borate.", "electronic_dielectric_constant": 2.99, "static_dielectric_constant": 12.4, "mean_born_charges_e": {"Al": 2.95, "Ge": 3.37, "O": -1.82, "Si": 3.25}}, "run_times": ["r²SCAN+rVV10 relaxation, perturbation theory with a field and Allen–Feldman sums in our DFT code (98 atoms): 362 s on 16 vCPUs (AMD EPYC)."]}